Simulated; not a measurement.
{"formula": "NiPd6Zn5", "space_group": "Cmmm", "property": "orbital make-up of the electronic states", "method": {"name": "r²SCAN, with Löwdin's projections of the states", "program": "our DFT code", "known_error": "In our tests on 61 crystals, our DFT code and VASP agreed within 0.05 eV on a centre and 1 point on a share nine times in ten, but another choice of orbitals often changes a share by 10 to 60% of itself, and typically moves a centre by 0.1 eV, or by 0.3 for an early metal's d and 0.7 for a metal's p."}, "notes": ["Our DFT code projects the states on free atoms' orbitals, made orthogonal by Löwdin's method, and our own script averages over energy, so counts and shares are approximate.", "A shell's centre is the mean energy of the middle 80% of its filled states, over all its element's atoms, and its marks are the means around their 10% and 90% points. Its count includes its share of the bonds, so a formally empty shell has one too.", "In our tests against measurement (in arXiv:1505.05245 and arXiv:2007.11150), r²SCAN put the d states of Zn and Cd 1.6 to 3.2 eV too high.", "Energies are from the Fermi level, and states are counted down to −12 eV, or −17 for Zn 3d. A shell may have gaps between its marks, so its centre is a mean and needn't be a level. Weight in a distant band can pull a mark far out, and the centre too.", "Densities of states are of both spins, and are converged to about 5%, except beside narrow peaks and in dips. Those at the Fermi level are averaged over about 0.1 eV, so beside a steep edge they take in its tail.", "The remaining notes are on the crystal's structure and ground state.", "r²SCAN can give a metal moments that are too large, or that the real one lacks, and can choose the wrong order."], "caution": "Some of these results are doubtful; see the notes after them.", "values": {"filled_shells": {"Ni 3d": {"electrons_per_atom": 8.8, "centre_eV": -1.6, "lower_mark_eV": -3.7, "upper_mark_eV": -0.5}, "Pd 4d": {"electrons_per_atom": 9.5, "centre_eV": -3.25, "lower_mark_eV": -5.4, "upper_mark_eV": -1.7}, "Zn 3d": {"electrons_per_atom": 10.0, "centre_eV": -7.4, "lower_mark_eV": -7.8, "upper_mark_eV": -6.5}}, "states_at_the_fermi_level_per_eV_per_atom": 0.32, "mean_states_per_eV_per_atom_in_ranges_from_the_fermi_level": {"−1.5 to 0 eV": 0.64, "−0.3 to 0 eV": 0.29, "0 to 0.3 eV": 0.32, "0 to 1.5 eV": 0.32}, "shares_at_the_fermi_level_percent": {"Ni 3d": 33, "Pd 4d": 22, "Zn 3d": 1, "the rest": 43}, "states_at_the_fermi_level_per_eV_per_atom_of_its_element": {"Ni 3d": 1.28, "Pd 4d": 0.14, "Zn 3d": 0.007}}, "structure": {"cell": {"a": 4.085, "b": 12.261, "c": 6.586}, "sites": [["Ni", "2a", 0, 0, 0], ["Pd", "4l", 0, 0.5, 0.2534], ["Pd", "8n", 0, 0.1671, 0.2481], ["Zn", "2d", 0, 0, 0.5], ["Zn", "4i", 0, 0.3394, 0], ["Zn", "4j", 0, 0.3334, 0.5]], "relaxed_in": "r²SCAN", "starting_structure": "a calculated one from the Alexandria database"}, "ground_state": {"method": "r²SCAN", "program": "our DFT code", "energy_above_hull_meV_per_atom": 18, "magnetic_order": "antiferromagnetic"}, "notes_on_the_results": {"notes": ["Within 1.5 eV of the Fermi level the density of states, per eV and atom and averaged over about 0.1 eV, is highest (1.03) at −1.40 eV. Within 1.5 eV of the Fermi level it is lowest (0.26) at +0.35 eV.", "The rest of the states lies in shells that aren't named, such as most elements' outer s, or in no orbital, as between the atoms. At the Fermi level it is so large that the named shells are a poor description. Most metals' empty p shells aren't projected on, so their neighbours' counts and shares take in part of that weight."]}, "run_times": {"this_property": ["Our DFT code, r²SCAN single point with density of states (24 atoms, 9×9×9 k-mesh, 17×17×17 k-mesh for the density of states, spin-polarised): 8.4 min on 16 vCPUs (AMD EPYC).", "Our DFT code, r²SCAN single point with density of states (24 atoms, 9×9×9 k-mesh, 17×17×17 k-mesh for the density of states, spin-polarised): 29 min on 32 vCPUs (Intel Xeon).", "Together these used 18 vCPU-hours."]}}